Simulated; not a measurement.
{"formula": "BiAsN", "space_group": "Cm", "property": "dielectric response", "method": {"name": "r²SCAN perturbation theory for the field, and r²SCAN+rVV10 finite displacements for the vibrations, at 0 K", "program": "dft", "known_error": "In our tests of r²SCAN on salts of Pb or Bi, without spin–orbit coupling, the static permittivity was typically 17% from the measured one and up to 68% (12 crystals), and the electronic permittivity was typically 26% too low where it was over 10 (6 crystals)."}, "notes": ["r²SCAN can greatly overstate the polar distortion of a salt of Pb or Bi, and the frequencies and the static permittivity may then be well off.", "The indices and the reflectance, at normal incidence, hold well below the gap and above the vibrations, and the polarisability is by Clausius and Mossotti's relation. A single permittivity is a mean over directions, and the single index and the reflectance follow from the mean electronic permittivity. The principal indices are listed lowest first, and the birefringence is their spread.", "Tensors have x along a and y in the plane of a and b, and a Born tensor is that of the atom at its site's listed position, with a row for each direction of the field. An element's sites are numbered in the structure's order.", "The listed frequencies are harmonic, at Γ and transverse, with each degenerate set given once. Stability away from Γ wasn't calculated.", "The static permittivity is for a cell that keeps its shape, so it leaves out any part from a piezoelectric strain.", "The remaining notes are on the crystal's structure and ground state.", "The ground state's two gaps alone don't show whether spin–orbit coupling has inverted the bands.", "Without spin–orbit coupling, the gap in r²SCAN+rVV10 of a compound of Pb, Bi or Po can be far wider than the real one, as it is in PbTe and Bi₂Te₃."], "caution": "Some of these results are doubtful; see the notes after them.", "structure": {"cell": {"a": 6.876, "b": 3.976, "c": 13.144, "beta": 103.86}, "sites": [["Bi", "2a", 0, 0, 0], ["Bi", "2a", 0.1296, 0, 0.5558], ["As", "2a", 0.2786, 0, 0.8801], ["As", "2a", 0.5181, 0, 0.676], ["N", "2a", 0.4049, 0, 0.3014], ["N", "2a", 0.5116, 0, 0.2515]], "relaxed_in": "r²SCAN+rVV10", "starting_structure": "a calculated one from the Alexandria database"}, "values": {"static_permittivity": 10.4, "electronic_permittivity": 10.1, "ionic_permittivity": 0.38, "refractive_index": 3.17, "principal_refractive_indices": [2.061, 3.596, 3.602], "birefringence": 1.541, "reflectance_below_the_gap": 0.271, "electronic_polarisability_Å3_per_formula_unit": 15.6, "static_permittivity_tensor": [[13.5, 0, -0.1], [0, 13.5, 0], [-0.1, 0, 4.33]], "electronic_permittivity_tensor": [[13.0, 0, -0.12], [0, 12.9, 0], [-0.12, 0, 4.25]], "born_charges_e": [{"site": "Bi1", "mean": 0.87, "tensor": [[1.21, 0, 0.03], [0, 1.27, 0], [0.02, 0, 0.12]]}, {"site": "Bi2", "mean": 0.8, "tensor": [[1.11, 0, -0.03], [0, 1.11, 0], [-0.02, 0, 0.17]]}, {"site": "As1", "mean": -0.75, "tensor": [[-1.09, 0, -0.01], [0, -1.11, 0], [0.01, 0, -0.03]]}, {"site": "As2", "mean": -0.83, "tensor": [[-1.2, 0, 0.01], [0, -1.19, 0], [0, 0, -0.12]]}, {"site": "N1", "mean": -0.08, "tensor": [[-0.2, 0, 0.12], [0, 0.05, 0], [0.16, 0, -0.09]]}, {"site": "N2", "mean": -0.01, "tensor": [[0.17, 0, -0.13], [0, -0.13, 0], [-0.16, 0, -0.06]]}], "infrared_active_frequencies_cm-1": [20, 22, 22, 33, 39, 62, 98, 102, 175, 175, 176, 176, 214, 220, 2385], "permittivity_that_each_adds": [0.01, 0.02, 0.02, 0.0, 0.01, 0.01, 0.01, 0.01, 0.13, 0.13, 0.02, 0.02, 0.0, 0.0, 0.0], "other_optical_frequencies_cm-1": [], "highest_polar_longitudinal_frequency_cm-1": 2385}, "ground_state": {"method": "r²SCAN+rVV10", "program": "dft", "energy_above_hull_meV_per_atom": 101, "magnetic_order": "none"}, "notes_on_the_results": {"notes": ["Light that passes straight through the layers has indices of 3.596 and 3.602, which differ by 0.006. The least direct gap is only 0.87 eV in r²SCAN+rVV10, whose gaps are usually too narrow, and spin–orbit coupling is left out, so the electronic permittivity and the figures that follow from it may be far off.", "For a field straight across the layers the static permittivity is 4.33. Of the 0.38 that the ions add to the mean permittivity, 0.13 comes from the vibration at 175 cm⁻¹ (kinetic energy 74% As and 26% Bi) and 0.13 from that at 175 cm⁻¹ (74% As and 26% Bi). The polar vibrations' mean frequency, weighted by what each adds and taken over inverse squares, is 66 cm⁻¹. That leaves out those under 22 cm⁻¹, which together add only 0.01.", "The lowest optical vibration's kinetic energy is 95% N, and the highest one's 100% N.", "The lowest vibration at Γ, at 20 cm⁻¹, is too near zero to tell whether the crystal would distort.", "Spin–orbit coupling may invert the bands, and these values, which leave it out, could then be far off.", "The remaining notes are on the crystal's structure and ground state.", "The crystal's relaxation moved far from the starting structure."]}, "run_times": {"this_property": ["r²SCAN+rVV10 finite-difference Γ-point phonons with their ground state (6 atoms, 128 k-points): 95 s on 16 vCPUs (Intel Xeon).", "r²SCAN DFPT permittivity and Born charges with their ground state (6 atoms, 128 k-points, 1,024-point k-mesh for the density and further k-points of its own for the field's response): 4.7 min on 16 vCPUs (Intel Xeon).", "Together these used 1.7 vCPU-hours."]}}